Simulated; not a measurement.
{"formula": "NaSr2IrO6", "space_group": "P2_1/c", "property": "band gap", "method": {"name": "HSE06, without phonons or spin–orbit coupling", "program": "The DFT code (and the DFT code for the ground state's spin–orbit coupling)", "known_error": "In our one test on a magnet of a 4d or 5d metal HSE06's gap was about 2 eV wider than the measured one, and in 44 magnetic insulators of 3d metals it missed by 0.7 eV on average."}, "notes": ["Whether the gap is direct is judged in the zone of the magnetic cell, which is twice as large as the crystal's primitive cell and folds its bands.", "Spin–orbit coupling, which is left out, may change this gap.", "An atomic sphere holds only a third to three quarters of a 4d or 5d ion's spin.", "The remaining notes are on the crystal's structure and ground state.", "The magnetic orders were compared without spin–orbit coupling, which is strong on Ir, and can change which is lowest.", "r²SCAN can choose the wrong magnetic order, or give one to a crystal that really has none."], "caution": "Some of these results are doubtful; see the notes after them.", "values": {"band_gap_eV": 1.21, "gap_type": "indirect", "least_direct_gap_eV": 1.28, "band_gap_with_spin_orbit_eV": null, "sizes_of_the_largest_moments_within_atomic_spheres_μB": {"Ir": 0.8, "O": 0.2}}, "structure": {"cell": {"a": 5.693, "b": 5.858, "c": 9.844, "beta": 125.16}, "sites": [["Na", "2a", 0, 0, 0], ["Sr", "4e", 0.2361, 0.0534, 0.7479], ["Ir", "2d", 0.5, 0, 0.5], ["O", "4e", 0.1883, 0.184, 0.4596], ["O", "4e", 0.2792, 0.7331, 0.4564], ["O", "4e", 0.3508, 0.0223, 0.2725]], "relaxed_in": "r²SCAN", "starting_structure": "a calculated one from the Alexandria database"}, "ground_state": {"method": "r²SCAN", "program": "The DFT code, and the DFT code for spin–orbit coupling, in r²SCAN's locally collinear form", "energy_above_hull_meV_per_atom": 0, "band_gap_eV": 0.14, "band_gap_with_spin_orbit_eV": 0.16, "magnetic_order": "antiferromagnetic"}, "notes_on_the_results": {"notes": ["HSE06 can hold up moments and open a false gap in a compound of a 4d or 5d metal that is really a metal, as many ruthenates and molybdates are.", "HSE06 with spin–orbit coupling isn't set up here for magnets. The change that the coupling makes in r²SCAN would leave a gap of 1.22 eV, but what it does to this partly filled shell there needn't hold in HSE06.", "The remaining notes are on the crystal's structure and ground state.", "The two runs' gaps are 0.16 eV with the coupling and 0.15 eV without it. The gap with the coupling is given as it stands, so its difference from the ground state's own gap includes the change of PAW data. The spins' common axis was held where it started, and another may be lower in energy.", "With spin–orbit coupling, Ir's spin density can point many ways within each atom, and r²SCAN has no unique form for that. The run with it takes the locally collinear form, which follows the spin's direction at each point. The gap and Ir's spin can depend strongly on that choice, and on the code. The projected form, which is the DFT code's default and takes only the spin along one axis, tends to give narrower gaps, and the multicollinear form wider ones. None is known to be the most accurate."]}, "run_times": {"this_property": ["HSE06 single point with band energies, 2 runs (40 atoms, 18 k-points, spin-polarised): 89 s (bands at 10 k-points) and 1.9 min (bands at 5 k-points) on 32 vCPUs."]}}